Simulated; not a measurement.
{"material": "amorphous Si₆₄Al₂₅B₆P₅ oxide", "family": "silicate glasses and oxynitrides", "design": {"base": "Si", "second": "Al", "second_percent": 25, "third": "B", "third_percent": 6, "fourth": "P", "fourth_percent": 5, "nitrogen": 0}, "nominal_atomic_percent": {"Al": 8.71, "B": 2.09, "O": 65.16, "P": 1.74, "Si": 22.3}, "method": "One cell of this glass, which learned potentials quenched from the melt and DFT then relaxed. One cell's values scatter about the glass's. Springs kept the hot anions from pairing. So fast a quench leaves more disorder than a real glass has, and the composition may really crystallise or unmix. VASP then calculated the cells in r²SCAN+rVV10 at one k-point, without spin. A cell counts as relaxed if no force is over 0.15 eV/Å. A learned potential proposes how the ions follow a strain or a field, and directions in which it slides are pinned. That can leave one cell's modulus a fifth too high. The moduli are Voigt's averages, an upper bound. Neighbours are counted within 1.32 times the cation's usual distance to its three nearest anions, and their means are over the cations. The mean bond length averages each kind of bond's median. The formation energy is from the elements' crystals and molecules, whose runs had their own cutoff and k-meshes, with no correction. The electrons' responses are plain r²SCAN's. The spectrum is of independent electrons on a finer mesh, with the empty bands raised by HSE06's shift. Tauc's line is fitted where α is 30,000 to 200,000 per cm, and no gap is given where it ends well below the cells' lowest transitions. The index is at 633 nm, from ε∞ in a finite field, with that spectrum's dispersion.", "check_against_measurements": {"summary": "Against measurements on dense films and bulk glasses of oxides and oxynitrides, this method's mean error, and its root-mean-square error in a change, were: density 1% low and 5% (45 cases); Young's modulus 18% low and 21% (29 cases); index 1% high and 3% (34 cases); dielectric constant κ 3% low and 37% (76 cases); Tauc gap 13% low and 23% (31 cases, and 1 with no value). Over amorphous materials of all sorts, they were 1% high and 2% for 50 bond lengths, and 1% high and 13% for 53 coordination numbers. No formation energy or thermal conductivity was compared.", "properties": {"density": {"bar": "met", "least_change_taken_as_resolved": "12%"}, "Young's modulus": {"bar": "missed, with an error in a change of 21% (23% among films), against a bar of 11% and 64% for predicting no change", "least_change_taken_as_resolved": "26%"}, "refractive index": {"bar": "missed, with an error in a change of 4.1% among films, against a bar of 3.5% and 19% for predicting no change", "least_change_taken_as_resolved": "7%"}, "dielectric constant κ": {"bar": "missed, with an error in a change of 37% (45% among films), against a bar of 15% and 90% for predicting no change", "least_change_taken_as_resolved": "57%"}, "Tauc gap": {"bar": "missed, with an error in a change of 23%, against a bar of 9% and 39% for predicting no change", "least_change_taken_as_resolved": "26%"}, "mean bond length": {"bar": "missed, with an error in a change of 2.7% among films, against a bar of 2% and 22% for predicting no change", "least_change_taken_as_resolved": "4%"}, "mean coordination number": {"bar": "missed, with an error in a change of 13% (15% among films), against a bar of 10% and 69% for predicting no change", "least_change_taken_as_resolved": "17%"}}}, "atoms_in_the_cell": {"Al": 8, "B": 2, "O": 64, "P": 2, "Si": 22}, "density_g_per_cm3": 2.181, "youngs_modulus_gpa": 54.635, "mean_coordination": 3.941, "mean_bond_length_angstrom": 1.632, "formation_energy_ev_per_atom": -2.928, "bulk_modulus_gpa": 34.561, "shear_modulus_gpa": 22.092, "failures": [], "structure_from_the_learned_potential": {"cubic_cell_side_angstrom": 11.397, "positions_angstrom": {"Al": [[8.446, 3.88, 6.633], [0.187, 3.22, 11.079], [0.012, 9.951, 6.071], [0.507, 8.347, 8.857], [6.465, 5.58, 8.767], [5.869, 3.103, 8.293], [5.63, 4.5, 11.031], [3.681, 10.164, 4.951]], "B": [[6.924, 7.203, 2.26], [7.842, 0.819, 5.851]], "O": [[5.919, 2.907, 0.15], [9.174, 0.953, 2.218], [8.234, 4.394, 4.97], [8.172, 0.323, 4.643], [6.79, 11.141, 2.509], [0.09, 2.175, 7.094], [1.125, 11.131, 6.698], [2.575, 8.377, 0.985], [10.293, 0.064, 11.366], [6.338, 7.192, 8.311], [7.092, 4.313, 7.671], [6.165, 6.227, 2.877], [5.726, 3.707, 5.111], [7.593, 0.123, 6.963], [0.169, 3.443, 9.245], [11.348, 10.108, 4.373], [0.574, 8.452, 6.918], [0.255, 0.547, 9.141], [0.282, 7.519, 0.383], [2.553, 11.082, 0.753], [4.735, 2.349, 7.068], [6.22, 9.7, 9.333], [3.54, 4.533, 6.385], [4.478, 0.012, 8.519], [0.545, 9.28, 2.075], [6.658, 1.942, 9.212], [3.068, 1.846, 2.138], [0.535, 4.904, 11.396], [1.177, 6.884, 2.559], [5.173, 4.435, 9.273], [1.697, 5.783, 4.887], [2.217, 8.747, 8.703], [0.159, 6.716, 9.346], [2.515, 10.255, 3.647], [0.973, 4.503, 7.085], [3.167, 8.924, 6.054], [4.628, 3.967, 2.698], [9.906, 10.446, 6.661], [7.901, 1.166, 0.026], [10.043, 2.684, 0.276], [7.795, 6.782, 1.294], [7.118, 5.471, 10.458], [3.364, 2.677, 4.585], [7.196, 2.308, 3.316], [9.091, 11.209, 9.06], [4.736, 9.717, 1.662], [3.608, 6.332, 3.03], [0.805, 0.481, 2.451], [5.237, 9.85, 4.249], [6.853, 8.511, 2.577], [10.942, 9.468, 9.7], [7.902, 7.944, 10.29], [8.16, 9.0, 7.853], [3.978, 9.668, 10.568], [7.709, 2.255, 5.958], [2.462, 1.524, 7.92], [4.818, 5.586, 0.687], [9.625, 6.055, 11.009], [9.952, 4.078, 7.418], [2.499, 6.672, 7.225], [1.323, 2.041, 0.247], [3.877, 0.225, 5.914], [2.04, 4.242, 2.845], [5.486, 0.35, 10.905]], "P": [[11.353, 3.562, 7.771], [1.165, 8.029, 1.502]], "Si": [[2.164, 5.389, 6.385], [5.881, 9.807, 2.808], [8.141, 6.604, 11.144], [9.396, 1.265, 0.616], [7.125, 8.447, 8.948], [4.303, 3.298, 5.716], [8.695, 10.512, 7.65], [7.185, 3.236, 4.608], [10.509, 10.989, 9.837], [4.825, 5.537, 2.289], [3.476, 9.777, 0.689], [0.969, 0.893, 7.745], [11.228, 6.208, 10.822], [7.85, 0.789, 3.106], [6.508, 1.611, 10.793], [2.124, 5.791, 3.333], [3.261, 3.148, 3.01], [0.986, 10.454, 3.235], [1.879, 1.041, 1.346], [5.028, 10.636, 9.827], [2.268, 8.291, 7.169], [3.82, 0.847, 7.345]]}}, "structure_relaxed_by_dft": {"cubic_cell_side_angstrom": 11.391, "positions_angstrom": {"Al": [[8.438, 3.901, 6.619], [0.199, 3.219, 11.067], [0.014, 9.956, 6.071], [0.492, 8.343, 8.844], [6.447, 5.585, 8.755], [5.87, 3.105, 8.289], [5.61, 4.507, 11.021], [3.678, 10.165, 4.949]], "B": [[6.925, 7.197, 2.26], [7.833, 0.827, 5.847]], "O": [[5.907, 2.917, 0.149], [9.17, 0.948, 2.224], [8.223, 4.406, 4.957], [8.149, 0.326, 4.639], [6.772, 11.14, 2.503], [0.108, 2.171, 7.095], [1.141, 11.121, 6.697], [2.569, 8.361, 0.985], [10.286, 0.062, 11.368], [6.334, 7.201, 8.306], [7.092, 4.32, 7.668], [6.171, 6.209, 2.872], [5.716, 3.703, 5.107], [7.579, 0.124, 6.958], [0.146, 3.439, 9.242], [11.336, 10.11, 4.373], [0.565, 8.457, 6.922], [0.263, 0.544, 9.142], [0.279, 7.512, 0.384], [2.547, 11.058, 0.744], [4.739, 2.344, 7.068], [6.244, 9.709, 9.342], [3.534, 4.521, 6.383], [4.477, 11.389, 8.517], [0.548, 9.267, 2.075], [6.649, 1.939, 9.208], [3.067, 1.832, 2.134], [0.552, 4.901, 11.389], [1.183, 6.884, 2.56], [5.163, 4.435, 9.26], [1.683, 5.772, 4.891], [2.204, 8.745, 8.71], [0.154, 6.712, 9.334], [2.507, 10.243, 3.646], [0.978, 4.498, 7.105], [3.156, 8.935, 6.056], [4.626, 3.957, 2.694], [9.916, 10.48, 6.672], [7.899, 1.182, 0.031], [10.06, 2.681, 0.292], [7.795, 6.782, 1.286], [7.098, 5.479, 10.448], [3.352, 2.666, 4.582], [7.187, 2.313, 3.307], [9.085, 11.222, 9.059], [4.728, 9.694, 1.664], [3.61, 6.318, 3.049], [0.8, 0.478, 2.437], [5.231, 9.851, 4.25], [6.846, 8.504, 2.583], [10.925, 9.462, 9.69], [7.924, 7.936, 10.271], [8.17, 9.006, 7.845], [3.987, 9.644, 10.558], [7.711, 2.263, 5.952], [2.475, 1.526, 7.928], [4.804, 5.594, 0.688], [9.623, 6.03, 10.996], [9.954, 4.058, 7.391], [2.498, 6.673, 7.224], [1.335, 2.031, 0.224], [3.883, 0.233, 5.908], [2.036, 4.234, 2.834], [5.481, 0.352, 10.907]], "P": [[11.347, 3.555, 7.769], [1.161, 8.017, 1.5]], "Si": [[2.161, 5.384, 6.39], [5.875, 9.799, 2.808], [8.142, 6.594, 11.134], [9.395, 1.268, 0.625], [7.134, 8.449, 8.94], [4.295, 3.287, 5.712], [8.692, 10.523, 7.647], [7.177, 3.245, 4.597], [10.503, 10.988, 9.836], [4.824, 5.529, 2.292], [3.477, 9.757, 0.684], [0.982, 0.889, 7.746], [11.226, 6.196, 10.811], [7.835, 0.79, 3.1], [6.502, 1.617, 10.794], [2.119, 5.781, 3.338], [3.258, 3.139, 3.006], [0.979, 10.45, 3.23], [1.882, 1.032, 1.332], [5.034, 10.627, 9.829], [2.266, 8.29, 7.172], [3.83, 0.845, 7.345]]}}, "run_times": ["melt and quench on the learned potential PET-MAD-S 1.6 (with VASP's single points, to correct its pressure), 6 runs (97 to 103 atoms): 7,289 to 11,183 s each on 4 vCPUs (AMD EPYC).", "r²SCAN+rVV10 relaxation in VASP, 6 runs (97 to 103 atoms): 303 to 902 s each on 16 vCPUs (AMD EPYC, Intel Xeon).", "r²SCAN response to a field in VASP, 4 runs (97 to 103 atoms): 1,128 to 1,638 s each on 16 vCPUs (AMD EPYC).", "r²SCAN response to a field in VASP (again, by damped steps, as the Born charges had missed their sum rule), with no result: 2,712 s on 16 vCPUs (AMD EPYC).", "r²SCAN+rVV10 force constants in VASP, 4 runs (97 to 103 atoms): 414 to 672 s each on 16 vCPUs (AMD EPYC, Intel Xeon).", "r²SCAN+rVV10 elastic constants in VASP, 5 runs (98 to 103 atoms): 792 to 1,443 s each on 16 vCPUs (AMD EPYC, Intel Xeon).", "HSE06 levels in VASP, 4 runs (97 to 103 atoms): 130 to 241 s each on 16 vCPUs (AMD EPYC).", "r²SCAN optical spectrum in VASP, 4 runs (97 to 103 atoms): 548 to 636 s each on 16 vCPUs (AMD EPYC, Intel Xeon).", "r²SCAN response to a field in VASP (again, by damped steps, as the Born charges had missed their sum rule), 3 runs (97 to 103 atoms): 1,663 to 2,708 s each on 16 vCPUs (AMD EPYC).", "r²SCAN+rVV10 elastic constants in VASP, with no result: 1,209 s on 16 vCPUs (AMD EPYC)."]}